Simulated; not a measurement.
{"formula": "FeNiP", "space_group": "P-62m", "property": "relaxed structure and formation energy", "method": {"name": "r²SCAN", "program": "dft", "known_error": "On magnetic metals in our tests, it missed measured formation enthalpies by 0.08 eV per atom and volumes by 2% on average. Its competing phases and elements may have used any of our builds. Put on one zero, their energies agreed within 0.13 meV per atom in nine of ten, but about one magnetic run in fifty ended in another state."}, "notes": ["A learned potential took the relaxation's first steps, and DFT finished it. No distortion of lower symmetry was looked for, except any that an order of spins or orbitals brings, so the crystal may be unstable against one.", "The hull is built from a list of measured and predicted phases of these elements, in the same method. Most of those were relaxed by a learned potential and then loosely by DFT, which in a few left the potential's cell as it was.", "In our tests the cohesive energies of 22 transition metals missed by 0.4 eV per atom on average, and a compound carries its elements' errors in proportion.", "The states at the Fermi level are averaged over about 0.1 eV.", "A label such as P1 counts that element's sites, in the structure's order.", "A crystal with this formula and space group has been made, but this one began from another, predicted structure, and needn't have the same arrangement of atoms.", "The formation energy is relative to ferromagnetic bcc Fe, ferromagnetic fcc Ni and black P (measured enthalpies usually start from red P or else from white P, which lies higher).", "r²SCAN puts the magnetic metals Cr, Fe and Co too low in energy beside many of their compounds, so one that has been made can seem unstable, most of all where that element is among its competing phases. In our tests, the formation energies of CoSb, Co₂P, Zr₂Co, HfCo₂, FeGe, FeSi and Cr₃Si lay about 0.1 to 0.2 eV per atom above measured ones, but those of Pt's alloys with Cr or Fe (CrPt₃, FePt, FePt₃ and Fe₃Pt) lay about as far below.", "r²SCAN can give a metal moments that are too large, or that the real one lacks, and can choose the wrong order."], "caution": "Some of these results are doubtful; see the notes after them.", "structure": {"cell": {"a": 5.809, "c": 3.375}, "sites": [["Fe", "3f", 0.2574, 0, 0], ["Ni", "3g", 0.5972, 0, 0.5], ["P", "1b", 0, 0, 0.5], ["P", "2c", "1/3", "2/3", 0]], "relaxed_in": "r²SCAN", "before_relaxation": {"source": "a calculated one from the Open Quantum Materials Database", "space_group": "P-62m", "cell": {"a": 5.808, "c": 3.351}, "sites": [["Fe", "3f", 0.2601, 0, 0], ["Ni", "3g", 0.6017, 0, 0.5], ["P", "1b", 0, 0, 0.5], ["P", "2c", "1/3", "2/3", 0]]}}, "values": {"formation_energy_eV_per_atom": -0.384, "energy_above_hull_meV_per_atom": 52, "cohesive_energy_eV_per_atom": 4.62, "band_gap_eV": 0.0, "states_at_fermi_level_per_eV_per_atom": 0.49, "unenhanced_sommerfeld_coefficient_mJ_per_K2_per_mol_of_atoms": 1.16, "density_g_per_cm3": 7.35, "volume_Å3_per_atom": 10.96, "magnetic_order": "antiferromagnetic", "kind_of_order_is_decided_in_this_method": true, "net_moment_μB_per_formula_unit": 0.0, "dimensions_of_bonding": 3, "is_polar": false, "nearest_neighbours_Å": {"Fe–P": 2.19, "Ni–P": 2.34}, "neighbours": {"Fe": "4 P (2 at 2.19 and 2 at 2.25 Å), 2 Fe at 2.59 Å and 6 Ni (2 at 2.60 and 4 at 2.66 Å) [FeP₄ tetrahedron, angles 97 to 115°]", "Ni": "5 P (1 at 2.34 and 4 at 2.44 Å) and 6 Fe (2 at 2.60 and 4 at 2.66 Å)", "P1": "6 Fe at 2.25 Å and 3 Ni at 2.34 Å [PFe₆Ni₃ tricapped trigonal prism]", "P2": "3 Fe at 2.19 Å and 6 Ni at 2.44 Å"}, "shortest_distances_of_other_pairs_Å": {"Ni–Ni": 3.06}, "lowest_mixture_of_other_formulas": [{"formula": "Ni2P", "space_group": "Fm-3m", "share_of_atoms": 0.5, "formation_energy_eV_per_atom": -0.524, "structure_is_from": "Alexandria"}, {"formula": "Fe3P", "space_group": "I-4", "share_of_atoms": 0.333, "formation_energy_eV_per_atom": -0.264, "structure_is_from": "the Materials Project"}, {"formula": "FeP", "space_group": "Pnma", "share_of_atoms": 0.167, "formation_energy_eV_per_atom": -0.45, "structure_is_from": "the Materials Project"}], "energy_above_that_mixture_meV_per_atom": 41}, "notes_on_the_results": {"notes": ["Through its 4 P, Fe shares edges with 2 Fe and 6 Ni, and corners with 10 Fe (Fe–P–Fe 97 to 141°) and 6 Ni. Through its 5 P, Ni shares edges with 6 Fe and 6 Ni, and corners with 6 Fe and 10 Ni (Ni–P–Ni 120 to 138°).", "The crystal lies 52 meV per atom above another structure of this formula, one built by analogy with a form of FeCoP, in space group Pnma. That structure has a formation energy of −0.436 eV per atom and 11.1 Å³ per atom, and is listed with 12 atoms in its primitive cell. On its own mesh of k-points, that structure's gap is zero in r²SCAN (a full calculation may find another magnetic order, and a gap that differs by about 1 eV).", "The Ni₂P in the mixture lies 33 meV per atom below a measured form, which is in space group P-62m (COD 1537576).", "In its magnetic order, a distortion strains the crystal by up to 0.3% and shifts atoms by up to 0.02 Å, which is averaged out in the structure that is given."]}, "run_times": {"relaxation_and_ground_state": ["The learned potential PET-OMat, first guess at the structure, which DFT may not use (9 atoms): 5 s on 4 vCPUs (AMD EPYC).", "r²SCAN single point, 10 runs (9 atoms): from 13 s (588 k-points, light settings) to 70 s (1,215 k-points, spin-polarised) on 4 vCPUs (Intel Xeon), summing to 5.8 min.", "r²SCAN single point, 14 runs (spin-polarised): from 10 s (9 atoms, 1,600 k-points) to 1.8 min (18 atoms, 800 k-points) on 16 vCPUs, summing to 9.1 min.", "r²SCAN relaxation, 4 runs (spin-polarised): from 7 s (9 atoms, 539 k-points, 5 steps) to 72 s (18 atoms, 192 k-points, 8 steps) on 16 vCPUs, summing to 3.1 min.", "r²SCAN single point with band energies (18 atoms, 800 k-points, bands at 188 k-points, spin-polarised): 1.9 min on 16 vCPUs (Intel Xeon).", "Together these used 4.2 vCPU-hours."]}}